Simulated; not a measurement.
{"formula": "RbKH2", "space_group": "R-3m", "property": "relaxed structure and formation energy", "method": {"name": "r²SCAN", "program": "dft", "known_error": "On compounds other than oxides and halides in our tests, it missed measured formation enthalpies by 0.06 eV per atom and volumes by 1.6% on average. Its competing phases and elements may have used any of our builds. Put on one zero, their energies agreed within 0.13 meV per atom in nine of ten, but about one magnetic run in fifty ended in another state."}, "notes": ["A learned potential took the relaxation's first steps, and DFT finished it. No distortion of lower symmetry was looked for, except any that an order of spins or orbitals brings, so the crystal may be unstable against one.", "The hull is built from a list of measured and predicted phases of these elements, in the same method. Most of those were relaxed by a learned potential and then loosely by DFT, which in a few left the potential's cell as it was.", "The formation energy leaves out zero-point energy, which matters with so much hydrogen.", "The formation energy is relative to bcc Rb, bcc K and H₂ molecules.", "Our list of phases has no other structure of this formula, so none was compared.", "The gap in r²SCAN is typically 20 to 30% too narrow, by our tests."], "values": {"formation_energy_eV_per_atom": -0.27, "energy_above_hull_meV_per_atom": 4, "cohesive_energy_eV_per_atom": 1.84, "band_gap_eV": 3.54, "gap_is_direct": true, "least_direct_gap_eV": 3.54, "density_g_per_cm3": 2.12, "volume_Å3_per_atom": 24.8, "magnetic_order": "none", "dimensions_of_bonding": 3, "is_polar": false, "nearest_neighbours_Å": {"K–H": 2.87, "Rb–H": 2.97}, "neighbours": {"Rb": "6 H at 2.97 Å [RbH₆ octahedron]", "K": "6 H at 2.87 Å [KH₆ octahedron]", "H": "3 K at 2.87 Å and 3 Rb at 2.97 Å"}, "lowest_mixture_of_other_formulas": [{"formula": "KH", "space_group": "Fm-3m", "share_of_atoms": 0.5, "formation_energy_eV_per_atom": -0.292, "structure_is_from": "the Materials Project"}, {"formula": "RbH", "space_group": "Fm-3m", "share_of_atoms": 0.5, "formation_energy_eV_per_atom": -0.257, "structure_is_from": "the Materials Project"}], "energy_above_that_mixture_meV_per_atom": 4}, "structure": {"cell": {"a": 4.118, "c": 20.262}, "sites": [["Rb", "3a", 0, 0, 0], ["K", "3b", 0, 0, 0.5], ["H", "6c", 0, 0, 0.2457]], "relaxed_in": "r²SCAN", "before_relaxation": {"source": "a calculated one from the Alexandria database", "space_group": "R-3m", "cell": {"a": 4.104, "c": 20.162}, "sites": [["Rb", "3a", 0, 0, 0], ["K", "3b", 0, 0, 0.5], ["H", "6c", 0, 0, 0.2459]]}}, "notes_on_the_results": {"notes": ["The relaxed crystal is itself among the listed phases, one from Alexandria.", "No moments survive from a start with parallel spins.", "The band gap is direct, at Γ."]}, "run_times": {"relaxation_and_ground_state": ["The learned potential PET-MAD, first guess at the structure, which DFT may not use (4 atoms): 8 s on 4 vCPUs (AMD EPYC).", "r²SCAN single point (4 atoms, 108 k-points, spin-polarised): 4 s on 4 vCPUs (Intel Xeon).", "r²SCAN relaxation, 3 runs (4 atoms): from 4 s (108 k-points, 5 steps) to 7 s (500 k-points, 2 steps) on 4 vCPUs (Intel Xeon), summing to 16 s.", "r²SCAN single point with band energies, 2 runs (4 atoms, 108 k-points): 5 s (bands at 8 k-points) and 7 s (bands at 68 k-points) on 4 vCPUs (Intel Xeon).", "Together these used 2.7 vCPU-minutes."]}}